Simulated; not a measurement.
{"material": "amorphous SiO₂/largely crystalline HfO₂ with an oxide layer of 75% Y and 25% Sc", "family": "dipole layers between amorphous silica and largely crystalline hafnia", "design": {"dopant": "Y", "codopant": "Sc", "share": 25}, "added_cations_1e14_per_cm2": {"Sc": 1.81, "Y": 5.44}, "method": "Learned potentials made this structure. NEP89 quenched the two films, and PET-MAD relaxed them, and then, with every mass set to 25 u, melted the middle of the stack at 5000 K, held it at 3200 K for 4.5 ps, cooled it to 1400 K in 9 ps and then to 100 K, and relaxed it. r²SCAN at 500 eV (PAW, Γ point, dipole correction) then relaxed it for up to 12 steps, towards 0.12 eV/Å. Atoms tagged 0 stayed where the potentials put them, and those tagged 2 moved as one body. The undoped stacks' and crystalline oxides' values were calculated beforehand in the DFT code, with the same PAW files. A threshold shift is the vacuum step of a blank, which is the same stack with a layer of HfO₂, less this stack's.", "check_against_measurements": "This method missed its check: for six elements, differences between mean shifts were 0.32 V off, where 0.25 was allowed and predicting no change gives 0.44. That supports a large change's direction, and not its size. The other quantities are unchecked. Measured with Sc alone, in other stacks: −0.05 V for a whole film of its oxide, with fixed charge taken out (Adachi et al., ECS Transactions 11(4), 157, 2007). Measured with Y alone, in other stacks: −0.14 V for 0.1 nm of its oxide, and −0.22 V for 0.7 nm (Zheng et al., IEEE Transactions on Electron Devices, 2022).", "limits": "There is no silicon channel, gate metal or fixed charge, and the layer was put at the interface by hand. The potentials have no explicit long-range electrostatics. PET-MAD's energies favour large dipoles more than r²SCAN's do, so it probably exaggerates differences between layers. The slab's free faces can set its gap. The melt's height is fixed by an assumed volume for each oxide, which the added thickness mostly repeats.", "note": "This is one small glass. Its step scatters from glass to glass by 0.6 to 1.2 V, depending on the layer, so only the mean of many is a prediction. A state's shares are as the DFT code divides it among the atoms, and another division would give other shares.", "zero_of_the_shifts": "The blank only adds HfO₂ to HfO₂, which should shift nothing, yet its vacuum step lies 0.26 ± 0.05 V from that of the stack with no layer, for an unknown cause. So the zero of these shifts is unsure by about that much, and those from the blank were mostly more negative than the measured ones.", "threshold_shift_of_all_cells_V": {"mean": -0.371, "standard_error": 0.071, "cells": 128, "mean_from_the_stack_with_no_layer": -0.106}, "r2SCAN": {"vacuum_step_hafnia_less_silica_eV": -1.919, "slab_gap_eV": 3.92, "highest_filled_state_shares": {"O": 0.95, "Si": 0.04, "Hf": 0.0, "Sc": 0.0, "Y": 0.01}, "lowest_empty_state_shares": {"O": 0.44, "Si": 0.0, "Hf": 0.55, "Sc": 0.0, "Y": 0.01}, "threshold_shift_V": 1.123, "largest_force_left_eV_per_angstrom": 0.094, "dopants": {"Sc": {"effective_coordination_number": 4.73, "oxygen_bond_angstrom": 2.067, "share_of_its_oxygens_on_Si": 0.5, "share_of_its_oxygens_on_Hf": 0.6}, "Y": {"effective_coordination_number": 5.36, "oxygen_bond_angstrom": 2.284, "share_of_its_oxygens_on_Si": 0.41, "share_of_its_oxygens_on_Hf": 0.69}}, "Si_O_Si_bridges": 41, "oxygens_on_one_Si": 14, "O_O_bonds": 0}, "structure_from_the_learned_potentials": {"cell_angstrom": [10.5, 10.5, 29.0], "elements": "O Si O O Si O O O Si O O O Si Si O O Si O O Si Si Si O O O O O O O Si Si O O Si O Si Si O Si O O O O O O O Si O O Si O Si O Si O Si O O O Si O O O Si O O Si Si O O O O O O Hf O O Hf O Hf O Hf O O Hf O O O O O O Hf O O Hf Hf O O Hf O Hf O O O O O O Hf Hf Hf O Hf O Hf Hf O Hf O O O O Hf O O O Hf Hf O O Hf O O O Hf O O Hf O O O Hf O O O Sc O Sc Y O Y O O Y O O O O Y Y Y O O O O", "tags": "11101001111001111000000001101101110011010000100011111010011010010000101122212222121121212211212111112211211111222112112211221221122212111222122111111111111111111111", "positions_angstrom": [[9.12, 9.375, 10.512], [8.829, 0.445, 16.561], [5.998, 6.213, 9.044], [5.727, 4.44, 7.311], [2.869, 7.989, 11.042], [9.86, 3.636, 5.912], [4.069, 10.345, 7.65], [3.181, 5.119, 15.761], [0.411, 1.441, 11.884], [6.695, 3.744, 9.536], [2.562, 4.637, 13.412], [3.89, 1.062, 5.308], [5.192, 7.603, 6.096], [6.098, 1.166, 11.015], [1.061, 5.025, 10.168], [3.282, 5.688, 8.987], [1.713, 6.111, 9.226], [2.062, 2.992, 5.66], [9.553, 6.292, 6.07], [6.739, 4.906, 8.469], [4.602, 10.347, 6.105], [10.162, 10.208, 6.538], [0.714, 2.523, 7.848], [4.682, 3.587, 5.224], [3.867, 2.398, 7.566], [2.348, 2.644, 15.344], [1.999, 1.229, 12.287], [0.279, 1.008, 5.74], [8.941, 2.337, 9.333], [8.376, 8.463, 9.39], [3.622, 2.554, 5.947], [1.729, 7.618, 9.938], [4.698, 1.111, 11.89], [3.209, 3.832, 14.68], [6.201, 0.14, 6.272], [4.479, 6.776, 8.939], [8.49, 9.926, 11.911], [0.519, 1.279, 10.272], [4.22, 1.172, 8.592], [3.139, 1.131, 9.801], [7.399, 4.626, 5.336], [4.439, 8.884, 5.398], [8.222, 4.952, 7.783], [5.248, 6.187, 5.301], [5.65, 1.173, 9.437], [1.017, 6.368, 7.777], [5.783, 4.693, 5.719], [9.318, 7.638, 8.405], [8.282, 8.864, 13.115], [8.235, 6.078, 11.419], [2.399, 7.189, 12.38], [3.191, 0.64, 11.354], [9.845, 0.26, 12.439], [8.778, 4.847, 6.236], [4.292, 7.696, 10.275], [7.301, 9.563, 6.775], [8.658, 9.953, 5.996], [7.797, 7.264, 10.367], [7.811, 0.359, 15.311], [10.303, 7.266, 7.161], [8.899, 1.909, 17.3], [10.142, 0.188, 8.092], [4.367, 7.405, 7.466], [8.004, 3.234, 10.316], [7.586, 9.566, 8.378], [0.325, 8.695, 6.507], [10.347, 1.604, 8.859], [0.586, 2.57, 6.232], [8.741, 4.596, 10.802], [6.732, 8.081, 6.373], [6.989, 10.408, 11.525], [2.973, 9.55, 11.438], [8.802, 9.489, 21.762], [5.303, 6.766, 21.961], [1.804, 8.24, 23.347], [6.92, 5.659, 20.165], [3.545, 1.844, 23.771], [0.049, 0.404, 22.241], [5.296, 4.237, 21.765], [0.05, 5.653, 22.248], [0.01, 0.083, 20.124], [5.305, 8.239, 23.352], [3.83, 5.798, 19.967], [1.442, 1.689, 18.716], [7.051, 0.402, 22.248], [3.437, 0.581, 20.171], [7.048, 1.842, 23.776], [4.169, 2.864, 19.535], [0.053, 9.535, 23.714], [1.801, 6.766, 21.959], [0.527, 6.152, 14.374], [5.456, 4.446, 19.484], [1.799, 1.516, 21.955], [4.948, 9.668, 18.745], [8.797, 2.989, 23.352], [1.614, 6.387, 19.045], [8.568, 5.623, 17.843], [9.615, 8.178, 15.553], [5.377, 1.144, 19.118], [9.867, 4.056, 16.312], [1.797, 2.988, 23.348], [7.056, 9.536, 23.724], [2.31, 9.952, 17.444], [5.697, 5.079, 17.635], [3.552, 7.096, 23.771], [1.847, 4.397, 18.643], [5.053, 1.086, 17.123], [4.712, 6.325, 16.43], [0.99, 8.787, 16.359], [2.245, 2.981, 19.887], [0.049, 1.841, 23.772], [3.55, 5.653, 22.246], [8.802, 6.766, 21.96], [4.373, 9.479, 16.802], [1.877, 10.049, 19.464], [8.8, 1.519, 21.959], [7.907, 3.692, 17.23], [8.266, 9.873, 17.626], [3.555, 9.538, 23.722], [0.054, 7.093, 23.775], [2.552, 8.126, 19.437], [8.679, 9.718, 19.574], [5.308, 9.486, 21.766], [5.301, 1.515, 21.962], [5.786, 7.964, 16.988], [8.804, 8.24, 23.349], [7.05, 5.651, 22.249], [1.635, 8.656, 14.566], [6.666, 2.909, 18.767], [3.55, 0.402, 22.245], [7.04, 4.284, 23.726], [1.807, 9.487, 21.761], [5.302, 9.833, 15.076], [5.297, 2.99, 23.35], [7.029, 0.429, 20.105], [0.05, 5.791, 20.149], [9.734, 6.035, 15.968], [8.791, 4.238, 21.768], [7.054, 7.092, 23.776], [1.797, 4.237, 21.765], [8.738, 6.599, 19.549], [0.042, 4.284, 23.722], [3.546, 4.287, 23.723], [9.938, 8.152, 19.132], [6.512, 4.978, 14.137], [10.443, 0.192, 16.275], [2.541, 6.626, 14.325], [7.221, 8.501, 15.145], [9.635, 6.517, 12.116], [0.664, 4.823, 12.215], [10.407, 2.837, 12.417], [7.903, 6.152, 15.163], [5.814, 1.523, 15.127], [4.766, 3.416, 14.368], [7.4, 8.139, 19.789], [0.808, 6.855, 17.244], [7.078, 3.384, 15.522], [5.226, 7.917, 19.889], [10.394, 8.133, 13.354], [0.755, 2.367, 16.719], [7.18, 2.341, 11.433], [3.231, 7.737, 16.337], [5.257, 6.472, 14.583], [7.05, 5.656, 12.41]]}, "structure_after_r2SCAN": {"cell_angstrom": [10.5, 10.5, 29.0], "elements": "O Si O O Si O O O Si O O O Si Si O O Si O O Si Si Si O O O O O O O Si Si O O Si O Si Si O Si O O O O O O O Si O O Si O Si O Si O Si O O O Si O O O Si O O Si Si O O O O O O Hf O O Hf O Hf O Hf O O Hf O O O O O O Hf O O Hf Hf O O Hf O Hf O O O O O O Hf Hf Hf O Hf O Hf Hf O Hf O O O O Hf O O O Hf Hf O O Hf O O O Hf O O Hf O O O Hf O O O Sc O Sc Y O Y O O Y O O O O Y Y Y O O O O", "tags": "11101001111001111000000001101101110011010000100011111010011010010000101122212222121121212211212111112211211111222112112211221221122212111222122111111111111111111111", "positions_angstrom": [[9.183, 9.427, 10.494], [9.236, 0.816, 16.346], [6.0, 6.207, 9.065], [5.727, 4.44, 7.311], [2.879, 8.124, 10.895], [9.86, 3.636, 5.912], [4.069, 10.345, 7.65], [3.607, 5.606, 15.536], [0.481, 1.58, 11.869], [6.693, 3.732, 9.521], [2.947, 4.925, 13.26], [3.89, 1.062, 5.308], [5.192, 7.603, 6.096], [6.139, 1.2, 10.991], [1.07, 5.136, 10.19], [3.284, 5.704, 9.019], [1.725, 6.178, 9.209], [2.062, 2.992, 5.66], [9.553, 6.292, 6.07], [6.739, 4.906, 8.469], [4.602, 10.347, 6.105], [10.162, 10.208, 6.538], [0.714, 2.523, 7.848], [4.682, 3.587, 5.224], [3.867, 2.398, 7.566], [2.872, 3.04, 15.24], [2.058, 1.32, 12.292], [0.279, 1.008, 5.74], [8.94, 2.333, 9.334], [8.409, 8.499, 9.391], [3.622, 2.554, 5.947], [1.769, 7.748, 9.775], [4.747, 1.172, 11.878], [3.673, 4.242, 14.545], [6.201, 0.14, 6.272], [4.479, 6.776, 8.939], [8.571, 10.028, 11.881], [0.566, 1.364, 10.266], [4.22, 1.172, 8.592], [3.15, 1.216, 9.799], [7.399, 4.626, 5.336], [4.439, 8.884, 5.398], [8.222, 4.952, 7.783], [5.248, 6.187, 5.301], [5.663, 1.166, 9.424], [1.017, 6.368, 7.777], [5.783, 4.693, 5.719], [9.318, 7.638, 8.405], [8.449, 8.987, 13.117], [8.38, 6.138, 11.401], [2.351, 7.31, 12.198], [3.236, 0.736, 11.345], [9.9, 0.409, 12.386], [8.778, 4.847, 6.236], [4.319, 7.776, 10.217], [7.301, 9.563, 6.775], [8.658, 9.953, 5.996], [7.845, 7.319, 10.387], [8.25, 0.813, 15.085], [10.303, 7.266, 7.161], [9.341, 2.214, 17.217], [10.142, 0.188, 8.092], [4.367, 7.405, 7.466], [8.022, 3.274, 10.297], [7.586, 9.566, 8.378], [0.325, 8.695, 6.507], [10.347, 1.604, 8.859], [0.586, 2.57, 6.232], [8.752, 4.651, 10.734], [6.732, 8.081, 6.373], [7.051, 10.451, 11.503], [2.996, 9.649, 11.374], [9.294, 10.113, 21.575], [5.795, 7.39, 21.774], [2.296, 8.864, 23.16], [7.388, 6.297, 19.977], [4.037, 2.468, 23.584], [0.542, 1.028, 22.054], [5.788, 4.861, 21.578], [0.542, 6.277, 22.061], [0.474, 0.674, 19.933], [5.797, 8.863, 23.165], [4.322, 6.452, 19.79], [1.886, 2.292, 18.552], [7.543, 1.026, 22.061], [3.848, 1.276, 19.997], [7.541, 2.466, 23.589], [4.659, 3.498, 19.388], [0.545, 10.159, 23.527], [2.293, 7.39, 21.772], [0.858, 6.381, 14.278], [5.951, 5.05, 19.286], [2.292, 2.14, 21.768], [5.351, 10.333, 18.714], [9.289, 3.613, 23.165], [2.157, 6.969, 18.948], [9.089, 6.039, 17.797], [10.06, 8.506, 15.478], [5.842, 1.772, 19.001], [10.399, 4.399, 16.285], [2.289, 3.612, 23.161], [7.548, 10.16, 23.537], [2.687, 10.586, 17.218], [6.046, 5.557, 17.408], [4.044, 7.72, 23.584], [2.42, 5.018, 18.541], [5.511, 1.659, 17.023], [4.982, 6.873, 16.384], [1.457, 9.195, 16.156], [2.73, 3.551, 19.727], [0.541, 2.465, 23.585], [4.043, 6.277, 22.059], [9.294, 7.39, 21.773], [4.745, 10.032, 16.813], [2.333, 10.672, 19.271], [9.292, 2.143, 21.772], [8.482, 4.061, 17.156], [8.622, 10.212, 17.367], [4.047, 10.162, 23.536], [0.546, 7.717, 23.588], [3.03, 8.769, 19.197], [9.146, 10.312, 19.346], [5.8, 10.11, 21.579], [5.793, 2.139, 21.775], [5.985, 8.397, 17.279], [9.296, 8.864, 23.162], [7.542, 6.275, 22.062], [1.917, 8.919, 14.308], [7.184, 3.5, 18.7], [4.042, 1.026, 22.058], [7.532, 4.908, 23.539], [2.299, 10.111, 21.574], [5.771, 10.229, 15.148], [5.789, 3.614, 23.164], [7.545, 1.039, 19.915], [0.55, 6.401, 19.994], [10.228, 6.414, 15.98], [9.283, 4.862, 21.581], [7.546, 7.716, 23.59], [2.289, 4.861, 21.578], [9.245, 7.186, 19.401], [0.534, 4.908, 23.535], [4.038, 4.911, 23.536], [10.417, 8.742, 18.899], [6.923, 5.363, 14.302], [10.84, 0.558, 16.043], [2.784, 6.957, 14.131], [7.615, 8.814, 15.194], [9.797, 6.586, 12.065], [0.912, 4.973, 12.254], [10.558, 2.996, 12.426], [8.418, 6.471, 15.182], [6.283, 1.938, 15.01], [5.249, 3.886, 14.309], [7.93, 8.747, 19.677], [1.32, 7.312, 17.126], [7.571, 3.722, 15.51], [5.77, 8.48, 19.641], [10.599, 8.288, 13.21], [1.23, 2.638, 16.512], [7.216, 2.377, 11.427], [3.555, 8.343, 16.181], [5.906, 7.115, 14.732], [7.259, 5.771, 12.479]]}, "run_times": ["melt and quench of 2 cells with the learned potential PET-MAD, 64 runs (164 atoms): 2,374 to 6,176 s each on 4 vCPUs (AMD EPYC, Intel Xeon).", "r²SCAN relaxation, 128 runs (164 atoms): 116 to 1,543 s each on 16 vCPUs (AMD EPYC, Intel Xeon).", "HSE06 single point, 4 runs (164 atoms): 417 to 856 s each on 16 vCPUs (AMD EPYC, Intel Xeon)."]}